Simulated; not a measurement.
{"formula": "PdCu4Au5", "space_group": "P4/mmm", "property": "plasma frequency and Fermi velocity", "method": {"name": "r²SCAN", "program": "The DFT code and BoltzTraP2 26.3.1", "known_error": "In our tests on 28 metals, its plasma frequencies missed the measured ones by 13% in the median and were mostly too high, most of all in the magnets Fe and FeSn, at 1.7 and 2.6 times the measured."}, "notes": ["BoltzTraP2 interpolated the bands from 156 irreducible k-points. The sums over the Fermi surface are at 300 K, without spin–orbit coupling. The plasma frequency is Drude's, unscreened. All electrons are taken to have one mean free path λ, which isn't calculated. Correlations that make electrons heavier are left out."], "values": {"plasma_frequency_eV": 6.87, "rms_fermi_velocity_1e5_m_per_s": 9.82, "resistivity_times_mean_free_path_1e-16_ohm_m2": 10.8, "lowest_plasma_frequency_eV": 6.79, "highest_plasma_frequency_eV": 7.03, "resistivity_times_mean_free_path_along_best_axis_1e-16_ohm_m2": 10.2, "resistivity_times_mean_free_path_along_worst_axis_1e-16_ohm_m2": 12.4}, "structure": {"cell": {"a": 2.912, "c": 17.506}, "sites": [["Pd", "1a", 0, 0, 0], ["Cu", "2g", 0, 0, 0.206], ["Cu", "2g", 0, 0, 0.402], ["Au", "1d", 0.5, 0.5, 0.5], ["Au", "2h", 0.5, 0.5, 0.1099], ["Au", "2h", 0.5, 0.5, 0.3041]], "relaxed_in": "r²SCAN", "starting_structure": "a calculated one from the Alexandria database"}, "ground_state": {"method": "r²SCAN", "program": "dft", "energy_above_hull_meV_per_atom": 9, "magnetic_order": "none"}, "notes_on_the_results": {"notes": ["The plasma frequency is 6.79 eV in the ab plane and 7.03 along c, with a root mean square of 6.87. On their own k-mesh, these sums have 0.28 states per eV and atom at the Fermi level.", "The resistivity times λ is 10.2 × 10⁻¹⁶ Ω m² in the ab plane and 12.4 along c, with a harmonic mean of 10.8."]}, "run_times": {"this_property": ["r²SCAN single point with band energies (10 atoms, 392 k-points, bands at 63 k-points): 23 s on 4 vCPUs (AMD EPYC).", "r²SCAN single point with band energies, 2 runs (10 atoms, 392 k-points): 14 s (bands at 156 k-points) and 19 s (bands at 320 k-points) on 16 vCPUs (AMD EPYC).", "BoltzTraP2, band interpolation and Boltzmann transport, 2 runs (10 atoms, 10 bands): 15 s (156 irreducible k-points) and 18 s (63 irreducible k-points) on 4 vCPUs (Intel Xeon).", "Together these used 13 vCPU-minutes."]}}